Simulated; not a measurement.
{"formula": "LaInO3", "space_group": "P6_3/mmc", "property": "effective masses", "method": {"name": "r²SCAN without spin–orbit coupling or phonons, as the bare bands' conductivity masses, averaged over each edge's carriers at 300 K", "program": "The DFT code and BoltzTraP2 26.3.1", "known_error": "We have no test on bands as narrow as its holes', whose masses depend strongly on the functional, and whose real carriers often hop as small polarons, while in our tests the electrons' masses of 12 semiconductors were 8% off HSE06's."}, "notes": ["A carrier's mass is the harmonic mean over directions.", "The distance to the next band is the least at one k-point, among the states within 0.1 eV of the edge.", "Coordinates of k are in the reciprocal axes of the conventional cell.", "The remaining notes are on the crystal's structure and ground state.", "The gap in r²SCAN is typically 20 to 30% too narrow, by our tests."], "values": {"electron_mass_mₑ": 0.41, "electron_masses_by_direction_mₑ": {"in the ab plane": 0.38, "along c": 0.51}, "electron_density_of_states_mass_mₑ": 0.41, "effective_density_of_conduction_states_at_300_K_per_cm3": 6.5e+18, "conduction_bottom_at": "Γ", "distance_to_the_next_conduction_band_eV": 0.67, "hole_mass_mₑ": 3.1, "hole_masses_by_direction_mₑ": {"in the ab plane": 3.4, "along c": 2.7}, "hole_density_of_states_mass_mₑ": 16, "effective_density_of_valence_states_at_300_K_per_cm3": 1.6e+21, "valence_top_at": "near k = (0.25, 0.22, 0.34)", "distance_to_the_next_valence_band_eV": 0.0}, "structure": {"cell": {"a": 3.837, "c": 12.318}, "sites": [["La", "2a", 0, 0, 0], ["In", "2c", "1/3", "2/3", 0.25], ["O", "2b", 0, 0, 0.25], ["O", "4f", "1/3", "2/3", 0.0818]], "relaxed_in": "r²SCAN", "starting_structure": "a calculated one from the Alexandria database"}, "ground_state": {"method": "r²SCAN", "program": "dft", "energy_above_hull_meV_per_atom": 30, "magnetic_order": "none"}, "notes_on_the_results": {"notes": ["The remaining notes are on the crystal's structure and ground state.", "The crystal lies 30 meV per atom above another structure of this formula, a measured one (COD 2013696) in space group Pnma."]}, "run_times": {"this_property": ["r²SCAN single point with band energies, 2 runs (10 atoms, 72 k-points): 6 s (bands at 1 k-point) and 7 s (bands at 48 k-points) on 4 vCPUs (AMD EPYC).", "r²SCAN single point with band energies, 5 runs (10 atoms, 72 k-points): from 4 s (bands at 211 k-points) to 8 s (bands at 320 k-points) on 16 vCPUs (AMD EPYC), summing to 30 s.", "BoltzTraP2, band interpolation and Boltzmann transport (10 atoms, 8 bands, 718 irreducible k-points): 54 s on 4 vCPUs (Intel Xeon).", "Together these used 12 vCPU-minutes."]}}